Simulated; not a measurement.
{"fragment": "MoOBr4", "formula": "MoOBr4", "face": "tetragonal MoSi₂(110)", "about": "Part of a network of reactions for the thermal atomic layer deposition of MoSi2 on itself. The slab was cut from the crystal at rev-vdW-DF2's lattice (a = 3.215, c = 7.867 Å), and is 6.8 Å thick, with its lowest 50% of atoms held and Mo and Si outermost. In rev-vdW-DF2 its surface energy is 8% above that of the lowest face that was tried, (112), at chemical potentials midway between those of the film's equilibria with its two neighbouring solids. In rev-vdW-DF2's tests of this slab with Cl, CO and an adatom, a finer k-mesh than the energies' moved an energy of adsorption by up to 0.005 eV (0.2%), a wider cell (where the site was the same) by 0.007 eV (0.3%), and more held layers by 0.04 eV (2.1%), where the percentages are of those energies' mean size. The film is taken to be this form of the crystal, though it may grow in another, or be amorphous.", "method": "Plane-wave PAW DFT. rev-vdW-DF2 made the structures and vibrations, from starts that learned potentials proposed, and r²SCAN+rVV10, optB88-vdW and RPBE are single points on those structures. optB88-vdW is close kin to rev-vdW-DF2, so their agreement shows little, and RPBE has no dispersion, so it binds large fragments too weakly. A star marks what is adsorbed. Each fragment is alone in its cell on a clean face, where a film that grows is crowded and rough. Energies are electronic, with no zero-point energy unless they say so. The slab is Mo28Si56, with its lowest 42 atoms held, in a cell of 1.25 nm² by 25 Å, with a dipole correction. Its k-mesh is 2×2 shifted for structures and 3×3 for energies, which are extrapolated from a Gaussian smearing of 0.2 eV. Each energy had a search for lower electronic states. rev-vdW-DF2's also tested for a magnet, and the other methods have spin only where it found one. Free molecules and solids were relaxed in rev-vdW-DF2 too, in cells and meshes of their own, and each method has one cutoff for them and the slab. Atoms count as bonded within 1.22 times the sum of their covalent radii plus 0.1 Å, and hollows of different stacking aren't told apart. Wavenumbers are with the slab held still, so by the reduced mass the stretch of a bond to one of its atoms is too low, by up to about half where that atom is much the lighter.", "search": "The learned potential PET-MAD relaxed 112 starts, which were made by docking it at random sites. It then tried 96 changes to the lowest. Another learned potential relaxed 144 more starts. DFT relaxed 3 of the proposed structures.", "known_errors": ["Against 9 binding energies of H, O and small molecules on Ru, Rh and Ir, derived from measurements, the mean absolute error was 0.33 eV (29% of the mean size) in rev-vdW-DF2, 0.49 (43%) in r²SCAN+rVV10, 0.33 (29%) in optB88-vdW and 0.29 (25%) in RPBE. In rev-vdW-DF2, all of them were too strong. RPBE's error is mostly that of NH₃ and two alkanes, which it binds too weakly or not at all. In rev-vdW-DF2, 7 differences between them of over 0.2 eV (0.61 on average) were 25% off, and 100% had the right sign. So rev-vdW-DF2 missed our pass mark (0.2 eV and 25%, with differences under 50% off and 85% right in sign). Trends between faces are barely tested. No measured case had a halogen, a precursor or a large ligand, or was on Mo or a compound.", "In all 26 whole reactions that were checked against tabulated enthalpies (of metal halides, carbonyls and RuO₄), all four methods put the way from the gaseous precursor to the film too far uphill, by a mean 1.6 to 1.9 eV a molecule (47% to 57% of the mean size). Their spread doesn't show this error, and how it's shared among the steps is unknown.", "A random 75 early fragments were searched again, about three times as hard and from another seed. In rev-vdW-DF2 that found a state over 0.1 eV lower (3% of a mean formation energy) in 6 of them, by at most 0.8 eV. The larger ones among them had had about 50 to 65 starts on PET-MAD, where later ones have 112."], "first_starts_that_became_something_else_on_PET-MAD": {"MoOBr3* + Br*": 50, "MoBr4* + O*": 3}, "adsorption_energy_eV": {"reaction": "MoOBr4(g) → MoOBr4*", "rev-vdW-DF2": -5.56, "r²SCAN+rVV10": -5.79, "optB88-vdW": -5.52, "RPBE": -3.54, "range": "2.25 eV, 44% of their mean size (0.27 eV without RPBE)", "signs": "agree"}, "formation_energy_eV": {"reaction": "Mo(solid) + 4 HBr(g) + H2O(g) → MoOBr4* + 3 H2(g)", "rev-vdW-DF2": -6.6, "r²SCAN+rVV10": -6.75, "optB88-vdW": -6.93, "RPBE": -4.49, "range": "2.44 eV, 39% of their mean size (0.33 eV without RPBE)", "signs": "agree"}, "desorption": {"about": "Whole, by detailed balance with an ideal gas, assuming that every collision sticks with no barrier, on 15 sites a nm². It may react sooner. The adsorbate's atoms vibrate harmonically on a rigid slab, with imaginary modes and those under 50 cm⁻¹ raised to that, which understates the entropy of what is loosely bound.", "°C": [200, 300, 400], "rev-vdW-DF2_zero_point_change_on_adsorbing_eV": 0.01, "free_energy_of_adsorption_at_10_Pa_eV": {"rev-vdW-DF2": [-4.15, -3.87, -3.59], "r²SCAN+rVV10": [-4.38, -4.1, -3.82], "optB88-vdW": [-4.1, -3.82, -3.54], "RPBE": [-2.12, -1.84, -1.56]}, "log10_rate_constant_per_s": {"rev-vdW-DF2": [-40.6, -30.5, -23.3], "r²SCAN+rVV10": [-43.1, -32.5, -25.1], "optB88-vdW": [-40.1, -30.0, -23.0], "RPBE": [-19.0, -12.6, -8.2], "range": [24.1, 19.9, 16.9], "range_without_RPBE": [3.0, 2.5, 2.1]}}, "in_rev-vdW-DF2": {"bonded": "Mo to 2 Mo and 2 Si; Br to 1 Mo; Br to 1 Mo and 1 Si (×2); O to 1 Mo", "bonds_to_the_slab_Å": {"Mo1–Si(s)": [2.56, 2.56], "Mo1–Mo(s)": [2.92, 3.26], "Br3–Mo(s)": [2.6], "Br4–Mo(s)": [2.83], "Br4–Si(s)": [2.88], "Br5–Mo(s)": [2.82], "Br5–Si(s)": [2.88], "O6–Mo(s)": [2.02]}, "own_bonds_Å": {"Mo1–Br2": 2.54, "Mo1–Br3": 2.7, "Mo1–Br4": 2.71, "Mo1–Br5": 2.71, "Mo1–O6": 1.84}, "bader_charge_e": -1.3, "bader_charges_e": {"Mo1": 1.33, "Br2": -0.45, "Br3": -0.46, "Br4": -0.41, "Br5": -0.41, "O6": -0.89}, "work_function_eV": {"clean": 4.45, "with_it": 5.68}, "d_band_centre_of_the_bonded_atoms_when_clean_eV": -0.11, "largest_move_of_a_slab_atom_Å": 0.13, "wavenumbers_cm-1": "44 48 49 71 72 100 111 111 126 131 148 154 177 183 194 265 435 629", "poses_and_their_eV_above_it_on_the_structures_mesh": [["Mo to 2 Mo and 2 Si; Br to 1 Mo; Br to 1 Mo and 1 Si (×2); O to 1 Mo", 0.0], ["Mo to 2 Mo and 2 Si; Br to 1 Mo and 1 Si (×2); Br to 1 Mo; O to 1 Mo", 0.11], ["Mo to 2 Mo and 2 Si; Br to 1 Mo (×2); Br to 1 Mo and 1 Si; O to 1 Mo and 1 Si", 0.32]], "structure_Å": "Mo1 0.00 0.00 2.12; Br2 0.04 0.18 4.65; Br3 -0.52 -2.61 2.59; Br4 -2.65 0.41 2.49; Br5 2.61 -0.63 2.49; O6 0.36 1.80 2.03; Si(s) 1.26 -0.50 -0.05; Si(s) -1.35 0.00 -0.05; Mo(s) -0.47 -2.43 -0.01; Mo(s) 0.38 1.99 0.01; Mo(s) -3.85 0.54 -0.07; Mo(s) 3.78 -0.94 -0.06"}, "run_times": ["a search for a fragment's poses with the learned potential PET-MAD (90 atoms): 828 s on 16 vCPUs (Intel Xeon).", "relaxations with a learned potential, and not DFT (90 atoms): 20 s on one shared H100.", "rev-vdW-DF2 relaxation of a slab, 4 runs (84 to 90 atoms): 23 to 578 s each on 16 vCPUs (AMD EPYC, Intel Xeon).", "rev-vdW-DF2 single point on a slab, with a search for lower electronic states, 3 runs (84 to 90 atoms): 23 to 313 s each on 16 vCPUs (AMD EPYC).", "r²SCAN+rVV10 single point on a slab, with a search for lower electronic states, 2 runs (84 to 90 atoms): 89 to 252 s each on 16 vCPUs (AMD EPYC, Intel Xeon).", "optB88-vdW single point on a slab, with a search for lower electronic states, 2 runs (84 to 90 atoms): 34 to 36 s each on 16 vCPUs (AMD EPYC).", "RPBE single point on a slab, with a search for lower electronic states, 2 runs (84 to 90 atoms): 37 to 41 s each on 16 vCPUs (AMD EPYC).", "rev-vdW-DF2 force constants of an adsorbate by finite differences in the DFT code (90 atoms): 553 s on 16 vCPUs (AMD EPYC)."]}